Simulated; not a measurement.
{"film": "Ni", "face": "Ni(111)", "precursor": "Ni(acac)2", "co_reactants": ["O2"], "abbreviations": {"Hacac": "acetylacetone (enol), C5H8O2", "acac": "acetylacetonate, C5H7O2"}, "about": "A calculated cycle of thermal atomic layer deposition (ALD), in growth on one face of the film itself, so it says nothing of nucleation on another material. Its values are calculated, and use a measurement only where they say so. The precursor and the process may never have been tried, and volatility wasn't calculated. * marks an adsorbed species, (g) a gas and (s) a solid. Formulas show which atoms are joined, and no multiple bonds.", "caveat": "In rev-vdW-DF2's tests of this slab with Cl, CO and an adatom, a finer k-mesh than the energies' moved an energy of adsorption by up to 0.01 eV (0.8%), a wider cell (where the site was the same) by 0.007 eV (0.4%), and more held layers by 0.01 eV (0.6%), where the percentages are of those energies' mean size. r²SCAN+rVV10 makes the clean slab a stronger magnet than rev-vdW-DF2 does (0.81 μB an atom against 0.65), and can stand apart on it: counted from CH₄ and H₂, it puts a C atom 0.48 eV higher, against at most 0.13 on the pure metals without spin.", "series": ["Thermal ALD on Ni(111) with O2, in which the metal's precursor changes", "Thermal ALD on Ni(111) from Ni(acac)2, in which the co-reactant changes", "Thermal ALD from Ni(acac)2 and O2, in which the film or its face changes"], "conditions": "Ni(acac)2 at 10 Pa for 2 s, then O2 at 100 Pa for 10 s, each followed by 5 s in vacuum.", "method": {"slab": "The slab was cut from the crystal at rev-vdW-DF2's lattice (a = 3.497 Å), and is 6.1 Å thick, with its lowest 50% of atoms held. It's a magnet in rev-vdW-DF2, with up to 0.7 μB on an atom, and the learned potentials that proposed its structures take no spin.", "dft": "Plane-wave PAW DFT in our DFT code. Each adsorbed fragment and each step was calculated alone on a slab about 11 to 14 Å wide. Learned potentials proposed poses and paths, and rev-vdW-DF2 gave the structures and the adsorbates' harmonic vibrations. r²SCAN+rVV10, optB88-vdW and RPBE are single points on those. optB88-vdW is close kin to rev-vdW-DF2, so their agreement shows little. RPBE has no dispersion, and can leave a molecule unbound on those structures, which acts as a false barrier to its landing, so its kinetics means little for bulky precursors.", "network": "The steps were listed by rule: the loss of each ligand, the scissions of small fragments, chosen transfers of H and of ligands, and the ways to volatile products. A step outside that list may be faster. A metal complex or silane that any of our cycles doses is taken only in the pose in which it lands, even where a step makes it on the face. Some have a form that is lower by 0.2 to about 2 eV, so such a step can be far too slow. A larger ligand breaks down only by the one or two routes that a rough search with the learned potential PET-MAD found easiest, and takes H in one order. That choice matters: for one Ru precursor, adding other cycles' carbon fragments cut the growth 7 to 600 times, and the precursor's own deposition thousands of times.", "rates": "Harmonic transition-state theory, on the adsorbates' own modes less a saddle's lowest, with those under 50 cm⁻¹ raised to that, and ideal gases with their full entropy. There's no tunnelling, and equivalent paths count once. Diffusion and a molecule's landing in its adsorbed state are assumed to have no barrier. An atom joins or leaves a solid, with no barrier, as a bare adatom. On a flat face a lone one usually lies well above the solid, so the last ligand may leave more easily at a real step or island. A metal atom can also do so with one of the face's O, as at a kink, and in a further run with one halogen. Either can give etching, which may or may not be real. Where DFT's layers of a compound film's own elements, or of Al or Zn, gather into islands, atoms also pass straight between those and the solids, which can speed etching as well as growth, though a step's values are a lone adatom's. Other atoms first have to leave theirs.", "simulation": "Our own mean-field rate equations, with 15 sites a nm² and nothing fitted to measurements, ran from the clean face for up to 100 cycles. Residues can go on building up for thousands, so even a growth that isn't marked as still changing may later fall, or stop. By-products never return, one with a metal, Si or B but no C or H leaves no faster than its vapour pressure in that functional allows (where it isn't also a reactant, and the calculated solids and 100 Pa of O2 can make it up; RPBE's is often many powers of ten above the others', and can give false etching), and the face keeps its structure. In a cycle, residues stay on top and block the face, and a solid that their chemical potentials favour is only noted. The precursor was also run by itself, on the steps that all its cycles on this face share, and once more with its metal's carbides, nitrides, oxides and phosphides free to grow and one atomic layer of the film within reach. Any carbon of its own can also become graphite, with no barrier, in a third such run, and in no other. In those three its own O, and its N except on a nitride, are crowded as its other fragments are. No other solid has a surface of its own, so the model can miss the growth of an oxide that ends a real window. The cycles ended sooner only where they repeated exactly, or were very slow to integrate. Any others are marked as still changing if their deposit varied by over 5% plus 0.005 atoms a nm² in the last 30, unless they swing. A swing's mean can depend on the time steps. Bare foreign adatoms that are under 1e-20 a site name no solid, unless the face also holds islands of them, or bare carbon chains.", "crowding": "A fragment's binding weakens as in DFT's layers of it, or of one with the same two or more atoms other than H, and steeply beyond the densest, which a small cell can make too sharp for a large ligand. Any other, and NH3, is raised by the layer's spreading pressure times its van der Waals footprint, and if it's volatile by at most its binding. Any attraction in DFT's layers is left out, unless single atoms gather into islands. A gas with a calculated vapour pressure counts as volatile above 1e-4 Pa, a sharp switch that can itself start or stop the growth. Only this cycle's own layers lend their curves, so another cycle on this face may crowd the same fragment differently. A molecule that may lie on top of the layer takes almost no room, so one that evaporates slowly can pile up past a layer. A metal complex's saddle is raised as its reactants are, and any other by the mean of its two sides. There are no hydrogen bonds between unlike species, so NH3 and H2O are hindered too much. In 5678 of our rev-vdW-DF2 calculations of a fragment or a saddle in a layer of another, made after this rule was chosen, the mean rise was 0.52 eV, and 0.80 eV by this rule, whose mean error was 0.50 eV (77% of the rises' mean size). 40% of those layers were of O, CO, Cl or F, and 75% on pure metals. A full layer can jam, since a step's products need their whole size in it, which can give a false lack of growth. Growth can be very sensitive to those sizes: making one residue 7% smaller cut one cycle's a hundredfold, and giving fragments that differ only in H their own sizes, in place of one, moved some onsets by over 200 K, in several functionals alike. The model also assumes that H crowds only H, that bare metal atoms crowd only each other, that a co-reactant's own O, N, halogen, Si, B, Al or Zn species crowd only each other (but for O beside a halide or oxide precursor), and that all the rest crowd each other. In DFT's layers those groups do crowd each other. The assumption stands in for a real layer's defects and for reactions on top of it, so the groups' amounts can add up to more than a real face holds. One further run has a single group. Where a layer was calculated in two cells, and its lone fragment binds more strongly in the wider one than in the narrower, that gain is left out, as is any smaller repulsion."}, "checks_against_measurements": ["This model missed our pass mark against published processes (70% of each outcome right, and temperatures within 50 K, better than guessing their median and 75% in order). So did an earlier version, whose cases guided its changes. It ran at its own doses, on flat faces, and is fitted to no case, but wasn't built blind to any. Growth counted, self-limited or not, at any temperature that the paper tried, unless one foreign solid stayed favoured. The figures are rev-vdW-DF2's. Its new cases are too few for a pass. Of 6 processes that grew the metal, it grew it in 3, but all of those are just old cases with one more dose. In 6 that grew an oxide or a nitride, it grew no metal, but nothing else either. For 7 precursors, its temperatures of decomposition were a mean 219 K from the published ones (42% of the absolute temperature; +162 K with its sign), or 120 K (23%; +40 K) if their carbon can become graphite, against 85 K for guessing their median. Many of the published ones are only upper bounds, and one is disputed. On the old cases, which are no test of the changes, it grew the metal in 19 of the 24 that did (RPBE in 4, and rev-vdW-DF2 in 2 if every adsorbate crowds every other), and wrongly in 3 of the 11 that didn't. It was off by 78 K (16%; +58 K) in 18 lowest reported temperatures of growth, against 47 K for guessing, and by 267 K (50%; +255 K) in 8 of decomposition, or 126 K (24%; +37 K) with graphite, against 86 K. Temperatures outside 50 to 650 °C count as those ends, and without graphite 9 of the 15 precursors didn't decompose below 650 °C. Most of the processes that grew the metal burn the ligands of Ru, Rh or Ir, and none confirms the model's growth from a chloride, or of a silicide or an aluminide.", "The model also missed our pass mark on published processes for Co, Cu, Ni, Pt, W and four nitrides, with no silicide or aluminide among them. They were listed beforehand, but the model was then changed after runs on closely related cycles, and a few weren't calculated. In rev-vdW-DF2 it grew the metal in 13 of 15 that did (7 if every adsorbate crowds every other, and 4 in RPBE), though two of those were only a Cu precursor's own decomposition. The count stayed at 13 until more of nitrogen's steps were added, which made it 14, but that came after these results had been seen, so the gain is no test. It grew the metal in just 2 of 12 more that had been set aside as poorer tests. It grew a conducting nitride in 2 of 10 that did, and only from 450 °C. Of 28 that gave an oxide, another nitride or nothing, it wrongly grew the conductor in 11 (4 with that crowding), and nothing in 14. With O₂ or O₃ as the only co-reactant, all 12 processes of Co, Cu, Ni and W really gave oxides, but it gave the metal in 7. It was off by a mean 122 K (23% of the absolute temperature; +89 K with its sign) in 11 lowest reported temperatures of growth, most of all on the nitrides, against 79 K for guessing their median. In 11 temperatures of decomposition, many only bounds and none on Cu or Ni, it was off by 264 K (51%; +264 K), or 135 K (26%; +84 K) with graphite, against 66 K. Those figures count as 650 °C the 2 that didn't grow below that, and the 7 that didn't decompose (1 with graphite).", "Against the tabulated enthalpies of 26 whole reactions of 12 precursors (halides, carbonyls and RuO₄), for each molecule of precursor, the mean absolute error was 1.57 eV (47% of the mean size) in rev-vdW-DF2, 1.59 (47%) in r²SCAN+rVV10, 1.94 (57%) in optB88-vdW and 1.76 (52%) in RPBE. Every one was too far uphill in every method, so the methods' spread doesn't show this error. VASP repeated three of them in all but RPBE, and was a further 0.05 to 0.36 eV uphill (2% to 13% of the error). In rev-vdW-DF2, 93 differences between them of over 0.3 eV (5.1 on average) were 15% off, and 95% had the right sign. So rev-vdW-DF2 missed our pass mark (0.5 eV and 15%). For 3 that burn two precursors' ligands, the mean absolute error was 5.53 eV (8.9% of the mean size) in rev-vdW-DF2, 4.46 (7.1%) in r²SCAN+rVV10, 5.67 (9.1%) in optB88-vdW and 4.88 (7.8%) in RPBE. So rev-vdW-DF2 missed our pass mark (the same).", "Against 15 barriers of small molecules on Ru, Rh, Ir and NiAl, derived from measurements (three are those of functionals that match molecular beams, one of them RPBE), the mean absolute error was 0.41 eV (46% of the mean size) in rev-vdW-DF2, 0.50 (55%) in r²SCAN+rVV10, 0.35 (39%) in optB88-vdW and 0.16 (18%) in RPBE. On average rev-vdW-DF2 put the 7 from the gas 0.56 eV (77%) too low, the 5 splittings on the surface 0.29 eV (31%) too low and the 3 recombinations 0.28 eV (22%) too high. In rev-vdW-DF2, 29 differences between them of over 0.2 eV (0.87 on average) were 58% off, and 86% had the right sign. So rev-vdW-DF2 missed our pass mark (0.2 eV and 25%, with differences under 50% off and 85% right in sign). RPBE met it. Trends between faces are barely tested. No measured case had a halogen, a precursor or a large ligand, or was on Mo or a silicide.", "Against 9 binding energies of H, O and small molecules on Ru, Rh and Ir, derived from measurements, the mean absolute error was 0.33 eV (29% of the mean size) in rev-vdW-DF2, 0.49 (43%) in r²SCAN+rVV10, 0.33 (29%) in optB88-vdW and 0.29 (25%) in RPBE. In rev-vdW-DF2, all of them were too strong. RPBE's error is mostly that of NH₃ and two alkanes, which it binds too weakly or not at all. In rev-vdW-DF2, 7 differences between them of over 0.2 eV (0.61 on average) were 25% off, and 100% had the right sign. So rev-vdW-DF2 missed our pass mark (0.2 eV and 25%, with differences under 50% off and 85% right in sign). Trends between faces are barely tested. No measured case had a halogen, a precursor or a large ligand, or was on Mo or a compound."], "this_network": {"fragments": 58, "steps": {"with a saddle": 113, "with no saddle on their lowest proposed path": 2, "with an estimated top": 1}, "layers": 11}, "how_steps_are_given": "Each functional's list is the reaction energy and the barrier (electronic, in eV), and log10 of the rate constant per second at 200, 300 and 400 °C. All are for the bare face, and count from reactants that lie apart, so crowding changes them. A rate is the constant times each reactant's coverage, and a landing's is for one site at its dose's pressure. The bonds and the prefactor are rev-vdW-DF2's, and the prefactor goes with the electronic barrier at 300 °C. The lists of fastest steps rank only scissions, chosen transfers and desorption, and not additions or most other reverse steps, which may be faster.", "cycle": {"simulation": "rev-vdW-DF2's at 300 °C", "outcome": "self-limited growth", "its last cycle's balance for each Ni atom, to two figures, without traces but with side reactions, which an endless supply of gas can make huge": "Ni(acac)2(g) + 6.9 O2(g) → Ni(s) + 7.1 CO2(g) + 2.9 CO(g) + 6.4 H2(g) + 0.63 H2O(g)", "route": "One closed route along that cycle's net flows, for one unit of Ni. Others run beside it, so its net reaction needn't be the balance.", "net": {"reaction": "Ni(acac)2(g) + 8 O2(g) → Ni(s) + 10 CO2(g) + 7 H2(g)", "electronic energy, and free energy at 200, 300 and 400 °C with each gas at 1 bar, in eV": {"rev-vdW-DF2": [-30.12, -35.82, -36.76, -37.72], "r²SCAN+rVV10": [-28.91, -34.61, -35.55, -36.51], "optB88-vdW": [-30.23, -35.92, -36.86, -37.83], "RPBE": [-30.44, -36.13, -37.08, -38.04]}, "agreement": "The functionals agree on the sign at 300 °C, where they differ by up to 1.53 eV, or 4% of its mean size.", "by_other_methods": {"about": "Enthalpy at 298 K, partly from measurement. The gases and the solid's free atoms are in each method, in Gaussians, with rev-vdW-DF2's vibrations. The atoms condense by their elements' measured enthalpies of sublimation (CRC Handbook, 2000), and a compound forms from its elements in rev-vdW-DF2. It has no spin–orbit coupling, whose lowering of a heavy atom would put deposition further downhill. No rate or simulation uses it. Against the tabulated enthalpies of 12 reductions of gaseous halides and oxides by H₂, the mean absolute error was 0.46 eV (20% of the mean size) in ωB97M-V, 0.55 (23%) in ωB97M(2) and 0.35 (15%) in CCSD(T). So ωB97M-V missed our pass mark (0.5 eV and 15%). On the 26 reactions by which the slabs' methods were checked, the mean absolute error was 0.72 eV (21% of the mean size) in ωB97M-V, 0.85 (25%) in ωB97M(2) and 0.32 (9.4%) in CCSD(T). On the 3 that burn ligands, the mean absolute error was 1.68 eV (2.7% of the mean size) in ωB97M-V, 1.68 (2.7%) in ωB97M(2) and 0.32 (2.1%) in CCSD(T) (on the 1 that gave a value). No scored case had Rh or Ir. The double hybrid ωB97M(2) can break down on Ni and Co complexes: it gives 4.0 eV for Ni(CO)4 → Ni + 4 CO, over twice CCSD(T)'s 1.9. No scored case had Co.", "enthalpy_at_25_°C_eV": {"CCSD(T)": -32.69, "ωB97M-V": -32.2, "ωB97M(2)": -32.04}}}, "doses": [{"dose": "Ni(acac)2", "sum": "Ni(acac)2(g) + 4 O* → Ni(s) + 4 CO2(g) + 7 H2(g) + 3 C2*", "steps": [{"step": "Ni(acac)2(g) → Ni(acac)2*", "rev-vdW-DF2": [-2.17, 0.0, 3.7, 3.7, 3.6], "r²SCAN+rVV10": [-2.93, 0.0, 3.7, 3.7, 3.6], "optB88-vdW": [-2.18, 0.0, 3.7, 3.7, 3.6], "RPBE": [1.53, 1.53, -20.2, -17.4, -15.4]}, {"step": "Ni(acac)2* → Ni(CH3C(O)CHC(CH2)O)(acac)* + H*", "rev-vdW-DF2": [-0.3, 0.44, 10.3, 10.9, 11.4], "r²SCAN+rVV10": [-0.62, 0.17, 13.0, 13.1, 13.1], "optB88-vdW": [-0.28, 0.49, 9.8, 10.5, 11.0], "RPBE": [-0.27, 0.43, 10.5, 11.1, 11.5], "bonds_at_the_saddle": "C–H 1.45 Å", "log10_prefactor": 14.8}, {"step": "Ni(CH3C(O)CHC(CH2)O)(acac)* → Ni(acac)* + CH3C(O)CHC(CH2)O*", "rev-vdW-DF2": [0.56, 0.98, 3.1, 5.0, 6.2], "r²SCAN+rVV10": [0.72, 1.06, 2.3, 4.2, 5.6], "optB88-vdW": [0.54, 0.96, 3.4, 5.2, 6.4], "RPBE": [-0.55, 0.63, 6.8, 8.0, 8.8], "bonds_at_the_saddle": "Ni–O 2.53 Å", "log10_prefactor": 13.6}, {"step": "Ni(acac)* → Ni(CH3C(O)CHC(CH2)O)* + H*", "rev-vdW-DF2": [-0.26, 0.46, 8.8, 9.4, 9.8], "r²SCAN+rVV10": [-0.41, 0.36, 9.8, 10.2, 10.5], "optB88-vdW": [-0.16, 0.6, 7.3, 8.1, 8.7], "RPBE": [0.6, 1.32, -0.3, 1.8, 3.3], "bonds_at_the_saddle": "C–H 1.45 Å", "log10_prefactor": 13.4}, {"step": "Ni(CH3C(O)CHC(CH2)O)* → Ni* + CH3C(O)CHC(CH2)O*", "rev-vdW-DF2": [0.57, 0.85, 4.1, 5.7, 6.8], "r²SCAN+rVV10": [0.6, 0.94, 3.2, 4.9, 6.1], "optB88-vdW": [0.65, 0.84, 4.2, 5.8, 6.8], "RPBE": [0.79, 0.92, 3.3, 5.0, 6.2], "bonds_at_the_saddle": "Ni–O 2.52 Å", "log10_prefactor": 13.1}, {"step": "CH3C(O)CHC(CH2)O* → CH2C(O)CHC(CH2)O* + H*", "times": "2", "rev-vdW-DF2": [-0.03, 0.59, 7.7, 8.6, 9.2], "r²SCAN+rVV10": [-0.01, 0.77, 5.8, 7.0, 7.9], "optB88-vdW": [0.06, 0.66, 7.0, 8.0, 8.7], "RPBE": [0.25, 0.73, 6.3, 7.4, 8.2], "bonds_at_the_saddle": "C–H 1.47 Å", "log10_prefactor": 13.8}, {"step": "CH2C(O)CHC(CH2)O* → CH2C(O)CHCO* + CH2*", "times": "2", "rev-vdW-DF2": [0.37, 0.98, 4.1, 5.8, 7.0], "r²SCAN+rVV10": [0.48, 1.06, 3.2, 5.1, 6.4], "optB88-vdW": [0.49, 1.02, 3.7, 5.4, 6.7], "RPBE": [0.43, 0.96, 4.3, 5.9, 7.1], "bonds_at_the_saddle": "C–C 2.04 Å", "log10_prefactor": 14.4}, {"step": "CH2C(O)CHCO* → CH2C(CH)O* + CO*", "times": "2", "rev-vdW-DF2": [-0.39, 0.61, 7.4, 8.5, 9.2], "r²SCAN+rVV10": [-0.12, 0.84, 4.9, 6.4, 7.5], "optB88-vdW": [-0.4, 0.62, 7.3, 8.4, 9.2], "RPBE": [-0.54, 0.52, 8.3, 9.2, 9.9], "bonds_at_the_saddle": "C–C 1.86 Å", "log10_prefactor": 13.8}, {"step": "CH2C(CH)O* → CH2CO* + CH*", "times": "2", "rev-vdW-DF2": [-0.19, 0.53, 8.0, 9.0, 9.7], "r²SCAN+rVV10": [0.01, 0.6, 7.3, 8.4, 9.2], "optB88-vdW": [-0.16, 0.54, 7.9, 8.9, 9.6], "RPBE": [-0.27, 0.49, 8.5, 9.4, 10.0], "bonds_at_the_saddle": "C–C 1.92 Å", "log10_prefactor": 13.7}, {"step": "CH2CO* → CO* + CH2*", "times": "2", "rev-vdW-DF2": [-0.88, 0.31, 10.5, 11.0, 11.4], "r²SCAN+rVV10": [-0.68, 0.43, 9.3, 10.0, 10.5], "optB88-vdW": [-0.85, 0.35, 10.2, 10.7, 11.1], "RPBE": [-0.93, 0.26, 11.1, 11.5, 11.8], "bonds_at_the_saddle": "C–C 1.73 Å", "log10_prefactor": 13.8}, {"step": "CO* + O* → CO2*", "times": "4", "rev-vdW-DF2": [1.13, 1.62, -3.8, -0.8, 1.4], "r²SCAN+rVV10": [1.22, 1.52, -2.7, 0.1, 2.1], "optB88-vdW": [1.07, 1.62, -3.7, -0.7, 1.4], "RPBE": [0.49, 1.59, -3.4, -0.5, 1.6], "bonds_at_the_saddle": "O–C 1.59 Å", "log10_prefactor": 13.5}, {"step": "CO2* → CO2(g)", "times": "4", "rev-vdW-DF2": [0.15, 0.15, 12.5, 12.6, 12.7], "r²SCAN+rVV10": [0.22, 0.22, 11.8, 12.0, 12.2], "optB88-vdW": [0.21, 0.21, 11.9, 12.1, 12.3], "RPBE": [-0.08, 0.0, 13.0, 13.1, 13.1], "log10_prefactor": 14.0}, {"step": "CH2* → CH* + H*", "times": "4", "rev-vdW-DF2": [-0.38, 0.29, 10.8, 11.2, 11.5], "r²SCAN+rVV10": [-0.29, 0.35, 10.0, 10.6, 11.0], "optB88-vdW": [-0.36, 0.31, 10.5, 10.9, 11.3], "RPBE": [-0.33, 0.32, 10.4, 10.9, 11.3], "bonds_at_the_saddle": "C–H 1.67 Å", "log10_prefactor": 13.7}, {"step": "2 CH* → C2H2*", "times": "3", "rev-vdW-DF2": [-0.32, 0.75, 5.0, 6.5, 7.4], "r²SCAN+rVV10": [-0.52, 0.66, 6.0, 7.3, 8.1], "optB88-vdW": [-0.28, 0.78, 4.6, 6.1, 7.2], "RPBE": [-0.31, 0.78, 4.7, 6.2, 7.2], "bonds_at_the_saddle": "C–C 1.90 Å", "log10_prefactor": 13.0}, {"step": "C2H2* → CHC* + H*", "times": "3", "rev-vdW-DF2": [0.31, 1.13, 2.9, 4.8, 6.1], "r²SCAN+rVV10": [0.29, 1.13, 2.9, 4.8, 6.2], "optB88-vdW": [0.34, 1.17, 2.4, 4.4, 5.8], "RPBE": [0.39, 1.24, 1.7, 3.9, 5.3], "bonds_at_the_saddle": "C–H 1.77 Å", "log10_prefactor": 14.7}, {"step": "CHC* → C2* + H*", "times": "3", "rev-vdW-DF2": [0.51, 1.3, 1.0, 3.1, 4.7], "r²SCAN+rVV10": [0.42, 1.28, 1.2, 3.3, 4.8], "optB88-vdW": [0.53, 1.35, 0.4, 2.6, 4.2], "RPBE": [0.57, 1.35, 0.4, 2.7, 4.3], "bonds_at_the_saddle": "C–H 1.46 Å", "log10_prefactor": 14.5}, {"step": "2 H* → H2*, with no saddle by assumption", "times": "7", "note": "Many starts of H2* fell apart as they relaxed on the learned potential PET-MAD, so the simulation lets it split and rejoin with no saddle, beside any path that has one. DFT didn't test that.", "reaction_energy_eV": {"rev-vdW-DF2": 0.82, "r²SCAN+rVV10": 0.85, "optB88-vdW": 0.79, "RPBE": 0.76}}, {"step": "H2* → H2(g)", "times": "7", "rev-vdW-DF2": [0.26, 0.26, 11.8, 12.2, 12.4], "r²SCAN+rVV10": [0.35, 0.35, 10.9, 11.4, 11.7], "optB88-vdW": [0.2, 0.2, 12.5, 12.7, 12.9], "RPBE": [0.0, 0.0, 13.0, 13.1, 13.1], "log10_prefactor": 14.4}, {"step": "Ni* → Ni(s)", "reaction_energy_eV": {"rev-vdW-DF2": -1.17, "r²SCAN+rVV10": -1.26, "optB88-vdW": -1.11, "RPBE": -1.05}}]}, {"dose": "O2", "sum": "8 O2(g) + 3 C2* → 6 CO2(g) + 4 O*", "steps": [{"step": "O2(g) → O2*", "times": "8", "rev-vdW-DF2": [-1.67, 0.0, 5.2, 5.1, 5.1], "r²SCAN+rVV10": [-1.82, 0.0, 5.2, 5.1, 5.1], "optB88-vdW": [-1.73, 0.0, 5.2, 5.1, 5.1], "RPBE": [-0.91, 0.0, 5.2, 5.1, 5.1]}, {"step": "O2* → 2 O*, with no saddle by assumption", "times": "8", "note": "Many starts of O2* fell apart as they relaxed on the learned potential PET-MAD, so the simulation lets it split and rejoin with no saddle, beside any path that has one. DFT didn't test that.", "reaction_energy_eV": {"rev-vdW-DF2": -3.28, "r²SCAN+rVV10": -3.46, "optB88-vdW": -3.27, "RPBE": -3.09}}, {"step": "C2* + O* → CCO*", "times": "3", "rev-vdW-DF2": [-0.54, 1.76, -5.3, -2.1, 0.2], "r²SCAN+rVV10": [-0.28, 1.91, -7.0, -3.5, -1.0], "optB88-vdW": [-0.6, 1.76, -5.4, -2.1, 0.2], "RPBE": [-1.0, 1.76, -5.4, -2.1, 0.2], "bonds_at_the_saddle": "C–O 1.77 Å", "log10_prefactor": 13.4}, {"step": "CCO* → CO* + C*", "times": "3", "rev-vdW-DF2": [-0.28, 0.92, 3.3, 4.9, 6.0], "r²SCAN+rVV10": [-0.11, 1.04, 2.0, 3.9, 5.1], "optB88-vdW": [-0.22, 0.98, 2.6, 4.3, 5.5], "RPBE": [0.0, 1.12, 1.1, 3.1, 4.5], "bonds_at_the_saddle": "C–C 1.82 Å", "log10_prefactor": 13.0}, {"step": "C* + O* → CO*", "times": "3", "rev-vdW-DF2": [-1.17, 1.65, -4.0, -1.0, 1.2], "r²SCAN+rVV10": [-1.05, 1.74, -5.0, -1.8, 0.5], "optB88-vdW": [-1.19, 1.65, -4.0, -1.0, 1.2], "RPBE": [-1.51, 1.6, -3.4, -0.5, 1.6], "bonds_at_the_saddle": "C–O 1.83 Å", "log10_prefactor": 13.6}, {"step": "CO* + O* → CO2*", "times": "6", "values": "as above"}, {"step": "CO2* → CO2(g)", "times": "6", "values": "as above"}]}]}, "competing_reactions": {"fastest_steps_of_each_reactant_and_ligand": {"Ni(acac)2*": [{"step": "Ni(acac)2* → Ni(CH3C(O)CHC(CH2)O)(acac)* + H*", "values": "as above"}, {"step": "Ni(acac)2* → Ni(acac)* + acac*", "note": "Its lowest proposed path only rose, with no saddle, so the barrier is a lower bound for that path.", "rev-vdW-DF2": [0.31, 0.6, 7.4, 8.6, 9.4], "r²SCAN+rVV10": [0.21, 0.39, 9.7, 10.5, 11.1], "optB88-vdW": [0.26, 0.52, 8.3, 9.3, 10.0], "RPBE": [-0.87, 0.25, 11.2, 11.7, 12.1], "log10_prefactor": 13.9}, {"step": "Ni(acac)2* + O* → Ni(CH3C(O)CHC(CH2)O)(acac)* + OH*", "rev-vdW-DF2": [-0.08, 0.85, 5.6, 7.0, 8.0], "r²SCAN+rVV10": [-0.58, 0.44, 10.0, 10.6, 11.0], "optB88-vdW": [-0.09, 0.79, 6.2, 7.5, 8.4], "RPBE": [-0.09, 0.69, 7.3, 8.4, 9.2], "bonds_at_the_saddle": "C–H 1.48 Å, H–O 1.14 Å", "log10_prefactor": 14.5}, {"step": "Ni(acac)2* → Ni(acac)2(g)", "rev-vdW-DF2": [2.17, 2.17, -2.7, 1.5, 4.3], "r²SCAN+rVV10": [2.93, 2.93, -10.7, -5.2, -1.3], "optB88-vdW": [2.18, 2.18, -2.7, 1.4, 4.3], "RPBE": [-1.53, 0.0, 13.0, 13.1, 13.1], "log10_prefactor": 20.6}], "O2*": [{"step": "O2* → 2 O*", "rev-vdW-DF2": [-3.28, 0.04, 12.4, 12.4, 12.5], "r²SCAN+rVV10": [-3.46, 0.01, 12.7, 12.7, 12.7], "optB88-vdW": [-3.27, 0.04, 12.3, 12.4, 12.4], "RPBE": [-3.09, 0.07, 12.0, 12.1, 12.2], "bonds_at_the_saddle": "O–O 1.51 Å", "log10_prefactor": 12.7}, {"step": "O2* → O2(g)", "rev-vdW-DF2": [1.67, 1.67, -0.8, 2.2, 4.2], "r²SCAN+rVV10": [1.82, 1.82, -2.5, 0.8, 3.1], "optB88-vdW": [1.73, 1.73, -1.4, 1.7, 3.8], "RPBE": [0.91, 0.91, 7.3, 8.9, 10.0], "log10_prefactor": 16.9}], "acac*": [{"step": "acac* → CH3C(O)CHC(CH2)O* + H*", "rev-vdW-DF2": [-0.05, 0.72, 7.3, 8.4, 9.2], "r²SCAN+rVV10": [-0.11, 0.85, 5.8, 7.2, 8.2], "optB88-vdW": [0.0, 0.74, 7.0, 8.2, 9.0], "RPBE": [0.05, 0.65, 7.9, 8.9, 9.7], "bonds_at_the_saddle": "C–H 1.47 Å", "log10_prefactor": 14.7}, {"step": "acac* + O* → CH3C(O)CHC(CH2)O* + OH*", "note": "Its lowest proposed path had no saddle. Any further barrier is the height of a pose on that path over the lowest one.", "rev-vdW-DF2": [0.17, 0.99, 3.4, 5.2, 6.5], "r²SCAN+rVV10": [-0.08, 0.99, 3.4, 5.2, 6.5], "optB88-vdW": [0.19, 0.96, 3.8, 5.5, 6.7], "RPBE": [0.23, 0.95, 3.9, 5.6, 6.8], "log10_prefactor": 13.9}]}, "the_precursor_alone": {"about": "One dose and purge of the precursor on the clean face at 400 °C, in rev-vdW-DF2's simulation.", "gases_given_off_less_taken_up_per_nm2": {"H2(g)": 11, "CO(g)": 6.3, "Ni(acac)2(g)": -1.6, "CH2CO(g)": 0.056}, "left_on_each_nm2": {"C2*": 4.7, "C*": 0.093}, "one_of_its_routes": "Ni(acac)2(g) → Ni(s) + 4 CO(g) + 7 H2(g) + 3 C2*", "steps": [{"step": "Ni(acac)2(g) → Ni(acac)2*", "values": "as above"}, {"step": "Ni(acac)2* → Ni(CH3C(O)CHC(CH2)O)(acac)* + H*", "values": "as above"}, {"step": "Ni(CH3C(O)CHC(CH2)O)(acac)* → Ni(acac)* + CH3C(O)CHC(CH2)O*", "values": "as above"}, {"step": "Ni(acac)* → Ni(CH3C(O)CHC(CH2)O)* + H*", "values": "as above"}, {"step": "Ni(CH3C(O)CHC(CH2)O)* → Ni* + CH3C(O)CHC(CH2)O*", "values": "as above"}, {"step": "CH3C(O)CHC(CH2)O* → CH2C(O)CHC(CH2)O* + H*", "times": "2", "values": "as above"}, {"step": "CH2C(O)CHC(CH2)O* → CH2C(O)CHCO* + CH2*", "times": "2", "values": "as above"}, {"step": "CH2C(O)CHCO* → CH2C(CH)O* + CO*", "times": "2", "values": "as above"}, {"step": "CH2C(CH)O* → CH2CO* + CH*", "times": "2", "values": "as above"}, {"step": "CH2CO* → CHCO* + H*", "times": "2", "rev-vdW-DF2": [-0.42, 0.43, 10.0, 10.6, 11.0], "r²SCAN+rVV10": [-0.39, 0.49, 9.4, 10.1, 10.6], "optB88-vdW": [-0.33, 0.55, 8.8, 9.6, 10.2], "RPBE": [-0.35, 0.49, 9.4, 10.0, 10.5], "bonds_at_the_saddle": "C–H 1.39 Å", "log10_prefactor": 14.4}, {"step": "CHCO* → CO* + CH*", "times": "2", "rev-vdW-DF2": [-0.83, 0.31, 10.2, 10.8, 11.2], "r²SCAN+rVV10": [-0.58, 0.49, 8.3, 9.2, 9.8], "optB88-vdW": [-0.88, 0.3, 10.3, 10.9, 11.2], "RPBE": [-0.91, 0.24, 10.9, 11.4, 11.7], "bonds_at_the_saddle": "C–C 1.80 Å", "log10_prefactor": 13.5}, {"step": "CO* → CO(g)", "times": "4", "rev-vdW-DF2": [2.01, 2.01, -4.7, -1.1, 1.4], "r²SCAN+rVV10": [2.03, 2.03, -4.9, -1.3, 1.2], "optB88-vdW": [1.93, 1.93, -3.9, -0.4, 2.0], "RPBE": [1.48, 1.48, 1.0, 3.6, 5.4], "log10_prefactor": 16.5}, {"step": "CH2* → CH* + H*", "times": "2", "values": "as above"}, {"step": "2 CH* → C2H2*", "times": "3", "values": "as above"}, {"step": "C2H2* → CHC* + H*", "times": "3", "values": "as above"}, {"step": "CHC* → C2* + H*", "times": "3", "values": "as above"}, {"step": "2 H* → H2*, with no saddle by assumption", "times": "7", "values": "as above"}, {"step": "H2* → H2(g)", "times": "7", "values": "as above"}, {"step": "Ni* → Ni(s)", "values": "as above"}]}, "by_thermodynamics": {"about": "Each reactant's most favourable overall reaction by itself or with the film, whatever its rate, among the calculated solids and this network's gases, by rev-vdW-DF2's free energy at 300 °C.", "Ni(acac)2": {"reaction": "Ni(acac)2(g) → Ni(s) + 9/2 C(s) + 2 CO2(g) + 7/2 CH4(g)", "electronic energy, and free energy at 200, 300 and 400 °C with each gas at 1 bar, in eV": {"rev-vdW-DF2": [-2.75, -5.83, -6.41, -6.97], "r²SCAN+rVV10": [-2.54, -5.63, -6.2, -6.77], "optB88-vdW": [-2.71, -5.79, -6.37, -6.93], "RPBE": [-3.05, -6.14, -6.71, -7.27]}, "agreement": "The functionals agree on the sign at 300 °C, where they differ by up to 0.51 eV, or 8% of its mean size."}, "O2": {"reaction": "2 Ni(s) + O2(g) → 2 NiO(s)", "electronic energy, and free energy at 200, 300 and 400 °C with each gas at 1 bar, in eV": {"rev-vdW-DF2": [-2.99, -2.14, -1.96, -1.79], "r²SCAN+rVV10": [-5.02, -4.16, -3.99, -3.82], "optB88-vdW": [-3.4, -2.54, -2.37, -2.2], "RPBE": [-2.08, -1.22, -1.05, -0.88]}, "agreement": "The functionals agree on the sign at 300 °C, where they differ by up to 2.94 eV, or 126% of its mean size."}}, "decomposition_in_the_gas": {"method": "Single points in Gaussian bases in our DFT code, on PBE0-D3(BJ) structures, for the single steps that a search with the learned potential OrbMol-v2 found likeliest. Saddles have transition-state theory's rates, and bonds that break without one a ceiling, from rejoining at every collision. The rates are for 10 Pa of the vapour in 100 Pa of N2, and are forward ones alone, so less is lost where the products rejoin. Surfaces, chains and routes of several steps aren't counted, and can be far faster. Against 5 measured rates of silanes' and aluminium alkyls' eliminations at high pressure, the rates were off by a mean factor of 18.1 in ωB97M-V, 19.8 in PBE0-D3(BJ) and 86.0 in r²SCAN-D4. As free-energy barriers, in ωB97M-V, 8 differences between them of over 0.2 eV (0.68 on average) were 29% off, and 100% had the right sign. So ωB97M-V missed our pass mark (tenfold, with differences under 50% off and 85% right in sign). No transition metal's rate was checked, nor the slowing at low pressure. These rates aren't in the simulation.", "Ni(acac)2": {"fastest_at_400_°C": "Ni(acac)2 → Ni(acac)(CH3) + CH3C(O)CHCO", "doubts": ["Some of these results are doubtful; see the notes after them."], "log10 of a ceiling on the calculated channels' forward rate per second at 200, 300 and 400 °C": {"ωB97M-V": [-10.2, -6.0, -3.0], "PBE0-D3(BJ)": [-9.4, -5.3, -2.4], "r²SCAN-D4": [-10.0, -4.3, -0.3], "ωB97M(2)": [-12.4, -6.2, -1.9], "CCSD(T)": [-10.5, -4.7, -0.6]}, "notes_on_the_results": {"doubts": ["The fastest channel, Ni(acac)2 → Ni(acac)(CH3) + CH3C(O)CHCO, needs a change of spin, so its real rate may be lower by many powers of ten.", "ωB97M-V's barrier of Ni(acac)2 → Ni(acac)(CH3) + CH3C(O)CHCO is 31 kJ/mol above CCSD(T)'s 192 (both electronic), so the main value is unsure."]}}, "O2": {"fastest_at_400_°C": "O2 → 2 O", "log10 of a ceiling on the calculated channels' forward rate per second at 200, 300 and 400 °C": {"ωB97M-V": [-48.3, -38.7, -32.0], "PBE0-D3(BJ)": [-49.1, -39.4, -32.5], "r²SCAN-D4": [-51.4, -41.2, -34.1], "ωB97M(2)": [-47.9, -38.4, -31.7], "CCSD(T)": [-45.8, -36.6, -30.2]}}}}, "simulated_growth": {"about": "Simulated every 25 °C. Growth is the metal's atoms a nm² in the last cycle, and counts from 0.15. It's unlimited, as in chemical vapour deposition, if it's over 30 or if a dose of the precursor by itself still deposits over a quarter as much after 200 to 1,900 s of it, on the shared steps, which lack any traps or routes that this cycle's add. That deposit may then still be changing, by tenfold or more. What one reactant deposits otherwise is named at about that share, and etching is a net loss of the metal. Such rates assume an endless supply of gas. Self-limited growth needn't be saturated, since the cycle may clear the residues that stop a reactant by itself. A window is where growth is self-limited, the metal's share of the deposit is within 9 at.% of the film's, the precursor doesn't go on depositing with its residues, and no foreign solid is named. One is named only if it's favoured at the end of every dose (in unlimited growth, of the precursor's), among the elements and the incomplete set of compounds, nearly all binary, that were calculated. The face also has to hold over one atom a nm² of each of its foreign elements, even if only in whole ligands, so a solid may be favoured within a window too. Of several, the one that gains most for each of its atoms is named, though another may be more stable. All four functionals put every checked deposition from a halide, a carbonyl or RuO4 too far uphill, by about half of its enthalpy's mean size, so a lack of growth, or etching, may be false even where they agree.", "doubt": "With O2 or O3 alone, all 12 checked published processes of Co, Cu, Ni and W gave oxides, which can't grow in these cycles, so the growth of metallic Ni is probably false. With no Hubbard U, rev-vdW-DF2 forms NiO from its elements with a static energy of -1.50 eV, 40% less in size than r²SCAN+rVV10's -2.51, so it may miss an oxide. The precursor's carbon has no sink in the model's main runs, so any that stays shuts the face, and limits the growth by assumption. A lack of deposition by the precursor alone, or a window's upper end, is therefore no sign that it's stable. In the other limit, if its carbon can also become graphite with no barrier, which may be too easy, the precursor alone first goes on depositing at 225 °C in rev-vdW-DF2. Only bare C atoms and chains become graphite, so any other fragments can jam the face, and delay that by over 100 K. NiO leaves as fast as its vapour pressure in the model allows at 550 to 650 °C in RPBE. That rate is an upper bound, and the pressure can be several powers of ten off, so any etching, onset or end of growth there is unsure. Near or below the simulated amounts of O*, DFT's layers rebuild the face or react, so their saturation is unsure, and a real face may go on reacting. Whether rev-vdW-DF2 has a window rests on which adsorbates are assumed to crowd each other.", "rev-vdW-DF2": {"outcomes": {"50 to 150 °C": "no growth of Ni, with solid C favoured", "175 to 650 °C": "self-limited growth"}, "°C": [100, 150, 200, 250, 300, 350, 400], "Ni in a cycle": [0, 0.1, 1.3, 1.5, 1.8, 2.3, 2.6], "Ni from the precursor alone, with no sink for its carbon": [0, 0, 0, 0, 0, 0, 0], "Ni from the precursor alone, if its residues can form solids, and its carbon graphite, with no barrier": [0, 0, 0.069, 2.1, 30, 280, 1900], "earlier_cycles_that_did_grow_where_the_last_doesn't,_if_ten_or_more": {"150 °C": 35}, "C left in broken ligands by its first dose": [9.5, 9.5, 9.4, 9.0, 9.5, 9.5, 9.5], "at_150_°C_where_the_cycles_give_no_growth": {"left_on_each_nm2": {"O*": 9.7, "NiO(acac)*": 1.9}, "most_limiting_step": "C2H2* + O* → CHCHO*, in the dose and purge of O2. Its barrier on the bare face is 1.70 eV. Made ten times faster both ways, it raises the growth a few cycles later from 0.1 to 1.1, the most of 23 tried that pile up no residue. Over the last 20 of 200 more cycles the mean growth is 1.1 with that haste, and 0.1 without."}}, "r²SCAN+rVV10": {"outcomes": {"50 to 150 °C": "no growth of Ni, with solid NiO favoured", "175 °C": "self-limited growth, with solid NiO favoured", "200 to 650 °C": "self-limited growth"}, "°C": [100, 150, 200, 250, 300, 350, 400], "Ni in a cycle": [0, 0, 1.5, 1.7, 1.6, 1.8, 2.3], "Ni from the precursor alone, with no sink for its carbon": [0, 0, 0, 0, 0, 0, 0], "Ni from the precursor alone, if its residues can form solids, and its carbon graphite, with no barrier": [0, 0.014, 0.41, 8.4, 110, 990, 6300], "C left in broken ligands by its first dose": [8.1, 9.5, 9.5, 9.5, 9.5, 9.5, 9.5], "at_150_°C_where_the_cycles_give_no_growth": {"left_on_each_nm2": {"O*": 12, "NiO(acac)*": 2.0}, "most_limiting_step": "Ni(CH3C(O)CHC(CH2)O)* → Ni* + CH3C(O)CHC(CH2)O*, in the dose and purge of Ni(acac)2. Its barrier on the bare face is 0.94 eV. Made ten times faster both ways, it raises the growth a few cycles later from 6.5e-06 to 4.2e-05, the most of 2 tried that pile up no residue. Over the last 20 of 200 more cycles the mean growth is 5.5e-05 with that haste, and 1.2e-05 without. It makes a bare adatom, which real growth may not need."}}, "optB88-vdW": {"outcomes": {"50 °C": "no growth of Ni, with solid NiO favoured", "75 to 100 °C": "no growth of Ni, with solid C favoured", "125 to 150 °C": "no growth of Ni, with solid NiO favoured", "175 to 650 °C": "self-limited growth"}, "°C": [100, 150, 200, 250, 300, 350, 400], "Ni in a cycle": [0, 0, 1.3, 1.8, 1.9, 2.4, 2.8], "Ni from the precursor alone, with no sink for its carbon": [0, 0, 0, 0, 0, 0, 0], "Ni from the precursor alone, if its residues can form solids, and its carbon graphite, with no barrier": [0, 0.018, 0.35, 8.0, 100, 850, 5300], "C left in broken ligands by its first dose": [9.7, 9.5, 9.4, 9.4, 9.5, 9.5, 9.5], "at_150_°C_where_the_cycles_give_no_growth": {"left_on_each_nm2": {"O*": 10, "NiO(acac)*": 2.0}, "most_limiting_step": "O2* → O2(g), in the dose and purge of Ni(acac)2. Its barrier on the bare face is 1.73 eV. Made ten times faster both ways, it raises the growth a few cycles later from 1.2e-06 to 3.5e-05, the most of 36 tried that pile up no residue. Over the last 20 of 200 more cycles the mean growth is 6.1e-05 with that haste, and 9.1e-06 without."}}, "RPBE": {"outcomes": {"50 to 200 °C": "no growth of Ni, with solid NiO favoured", "225 to 575 °C": "no growth of Ni", "600 to 650 °C": "etching"}, "°C": [100, 150, 200, 250, 300, 350, 400], "Ni in a cycle": [0, 0, 0, 0, 0, 0, 0], "Ni from the precursor alone, with no sink for its carbon": [0, 0, 0, 0, 0, 0, 0], "Ni from the precursor alone, if its residues can form solids, and its carbon graphite, with no barrier": [0, 0, 0, 0, 0, 0, 0], "C left in broken ligands by its first dose": [0, 0, 0, 0, 0, 0, 0], "at_400_°C_where_the_cycles_give_no_growth": {"left_on_each_nm2": {"O*": 5.8}}}, "rev-vdW-DF2, if every adsorbate crowds every other": {"50 to 400 °C": "no growth of Ni, with solid NiO favoured", "425 to 650 °C": "no growth of Ni"}}, "one_simulated_cycle": {"about": "Cycle 3 of rev-vdW-DF2's simulation at 300 °C, on each nm². Only the largest amounts are given.", "doses": [{"dose": "Ni(acac)2", "gases_given_off_less_taken_up": {"H2(g)": 11, "CO(g)": 5.0, "CO2(g)": 3.3, "Ni(acac)2(g)": -1.8, "H2O(g)": 0.75, "CH2CO(g)": 0.018}, "left_after_its_purge": {"O*": 4.0, "C2*": 3.3, "CHC*": 1.2}}, {"dose": "O2", "gases_given_off_less_taken_up": {"O2(g)": -12, "CO2(g)": 9.2, "H2O(g)": 0.35, "H2(g)": 0.25}, "left_after_its_purge": {"O*": 9.5}}]}, "simulated_window_up_to_400_°C": {"rev-vdW-DF2": "175 to 400 °C", "r²SCAN+rVV10": "200 to 400 °C", "optB88-vdW": "175 to 400 °C", "RPBE": "none", "agreement": "The functionals disagree on whether there is one.", "rev-vdW-DF2, if every adsorbate crowds every other": "none", "what the precursor's own deposition leaves of each window if its carbon can also become graphite with no barrier": {"rev-vdW-DF2": "175 to 200 °C", "r²SCAN+rVV10": "none", "optB88-vdW": "175 °C"}, "caveat": "Within rev-vdW-DF2's window, a long dose of the precursor by itself favours solid C. It might go on decomposing on that solid, which the model can't show, so a real window may end far lower.", "solids_within_a_cycle": "At 300 °C rev-vdW-DF2 favours solid C after Ni(acac)2, by 0.96 eV an atom; and NiO after O2, by 0.41 eV an atom. The model keeps such atoms on top, for another dose to remove, so a real film may be less pure, or that solid.", "self-limited growth, without the window's other conditions": {"rev-vdW-DF2": "175 to 400 °C", "r²SCAN+rVV10": "175 to 400 °C", "optB88-vdW": "175 to 400 °C", "RPBE": "none"}}}